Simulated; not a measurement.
{"formula": "ZrMo2O8", "space_group": "C2/m", "property": "point defect", "of": {"defect": "interstitial O"}, "method": {"name": "HSE06 supercell at one k-point, with the atoms relaxed from where r²SCAN+rVV10 left them after a search in PBEsol, and corrected for its size, with r²SCAN+rVV10's changes of energy in a larger supercell of 132 atoms", "program": "VASP 6.6.1, with our DFT code for the band gap and the permittivities, and pydefect 0.10.1 for the correction", "known_error": "This sort of defect wasn't checked systematically, but donors' levels deeper than 0.1 eV were 0.3 eV from measured ones on average, and anion vacancies' 0.5 eV; those tests had no larger supercell and no relaxation in the hybrid."}, "notes": ["Charges from +4 to −2 were calculated, in a supercell of 66 atoms whose images lie 9.7 Å apart. There, at one mean-value k-point, away from Γ, VASP relaxed 58 defect structures with PBEsol, and then, with r²SCAN+rVV10, the best at each charge that the defect held. A relaxation stops, often at its first step in the second functional, once it is predicted to gain under 4 meV more in the first or 8 meV in the second, and that gain is counted. One that runs out of steps may have up to 50 meV left. The size correction (after Kumagai and Oba) uses a static permittivity of 10 to 24 by axis.", "Each charge's spin was chosen in PBEsol, at a k-point that splits degenerate levels, so a higher one may be the true one. Only its likeliest places were calculated, so a lower one may have been missed. Only the nearest neighbours are listed, so longer bonds may be left out.", "The remaining notes are on the crystal's structure and ground state.", "In a wide-gap oxide of Ti, V, Nb, Ta, Mo or W, the gap in r²SCAN+rVV10 is typically 0 to 15% below the measured edge of absorption, by our tests."], "caution": "Some of these results are doubtful; see the notes after them.", "structure": {"cell": {"a": 9.713, "b": 6.024, "c": 5.383, "beta": 94.35}, "sites": [["Zr", "2a", 0, 0, 0], ["Mo", "4i", 0.3452, 0, 0.3172], ["O", "4i", 0.1612, 0, 0.284], ["O", "4i", 0.3882, 0, 0.6325], ["O", "8j", 0.107, 0.2446, 0.8243]], "relaxed_in": "r²SCAN+rVV10", "starting_structure": "a calculated one from the Materials Project"}, "values": {"host_band_gap_eV": 4.43, "stable_charges": [4, 3, 2, 1, 0, -2], "transition_levels": [{"charges": "+4/+3", "above_valence_band_eV": 0.13, "below_conduction_band_eV": 4.29}, {"charges": "+3/+2", "above_valence_band_eV": 0.89, "below_conduction_band_eV": 3.54}, {"charges": "+2/+1", "above_valence_band_eV": 1.09, "below_conduction_band_eV": 3.34}, {"charges": "+1/0", "above_valence_band_eV": 1.63, "below_conduction_band_eV": 2.8}, {"charges": "0/-2", "above_valence_band_eV": 2.8, "below_conduction_band_eV": 1.63}], "capture_of_a_carrier": {"charge_before": 1, "captures": "electron", "zero_phonon_line_eV": 2.8, "relaxation_energy_eV": 1.79, "mean_phonon_energy_meV": 79, "huang_rhys_factor": null, "classical_barrier_to_nonradiative_capture_eV": 0.14, "emission_peak_if_radiative_eV": 1.01, "emission_width_at_300_K_eV": 0.93}}, "ground_state": {"method": "r²SCAN+rVV10", "program": "our DFT code", "energy_above_hull_meV_per_atom": 26, "magnetic_order": "none"}, "notes_on_the_results": {"notes": ["VASP then relaxed the perfect cell and seven of the defect's structures in HSE06, on the same lattice but without dispersion forces. The perfect cell's atoms moved by up to 0.05 Å, which gained 0.38 eV, and the defect's structures were given the same moves beforehand. The valence-band top is the perfect cell's highest level, moved by r²SCAN's step from its k-point to the true top. The gap of 4.43 eV is HSE06's by our DFT code on r²SCAN's structure, plus the 0.14 eV by which relaxing widened it at the cell's k-point.", "With r²SCAN+rVV10, VASP also relaxed the states that are stable or nearly so in a larger supercell, of 132 atoms whose images lie 12.3 Å apart, and corrected them likewise. That changed their energies by +0.47 eV at +4, +0.44 eV at +3, −0.02 eV at +2, +0.01 eV at +1, −0.02 eV at 0, +0.02 eV at −1 and −0.16 eV at −2. HSE06 wasn't run in that cell, and its energies at those charges are given the same changes.", "As the Fermi level rises through the gap, the defect's charge goes from +4 to +3, then +2, then +1, then 0, then −2. (+4/+3) lies 0.13 eV above the valence-band top and 4.29 eV below the conduction-band bottom. (+3/+2) lies 0.89 eV above the valence-band top and 3.54 eV below the conduction-band bottom. (+2/+1) lies 1.09 eV above the valence-band top and 3.34 eV below the conduction-band bottom. (+1/0) lies 1.63 eV above the valence-band top and 2.80 eV below the conduction-band bottom. (0/−2) lies 2.80 eV above the valence-band top and 1.63 eV below the conduction-band bottom. It takes more than one electron at once (negative U), and there the charge −1 lies 0.79 eV higher.", "Counting from the valence-band top, the study from r²SCAN+rVV10's energies, in HSE06's gap of 4.29 eV on r²SCAN's structure, has (+4/+3) at 0.39 eV; (+3/+2) at 0.71 eV; (+2/+1) at 0.96 eV; (+1/0) at 1.44 eV; (0/−2) at 2.63 eV.", "At a charge of −2, it has 2 Mo at 2.02 to 2.12 Å, 1 Zr at 2.12 Å and 2 O at 2.35 Å, and 3 O atoms have moved 0.5 to 0.7 Å off their sites. At a charge of 0, it has 1 O at 1.49 Å, and one O atom has moved 0.8 Å away from it. At a charge of +1, with one unpaired electron and 94% of the atoms' spin on two O, it has 1 O at 1.33 Å. At a charge of +2, it has 2 O at 1.37 to 1.45 Å. At a charge of +3, with one unpaired electron and 91% of the atoms' spin on three O, it has 2 O at 1.33 to 1.35 Å, and one O atom has moved 1.7 Å towards it.", "The defect's own relaxation in HSE06 gained 0.14 eV at +4, 0.09 eV at +3, 0.13 eV at +2, 0.08 eV at +1, 0.06 eV at 0, 0.04 eV at −1 and 0.04 eV at −2.", "At a charge of +1 the defect can capture an electron from the conduction-band bottom, which frees 2.80 eV. The atoms then move, by 4.8 amu^½ Å in mass-weighted distance, and give 1.79 eV to phonons, so the emission peaks at 1.01 eV. Of that relaxation, 0.35 eV is the correction for the cell's size, mostly for the ions' polarisation beyond it. The motion and its forces are only those within the cell. By the forces that set off that motion, the phonons' mean energy is 79 meV, and so the Huang–Rhys factor is 23. That makes the band 0.88 eV wide at half its height in the cold, and 0.93 eV at 300 K. The two states' parabolas cross 0.14 eV up, which is the classical barrier to capture without light. Any error in HSE06's gap passes into these energies. Stiff modes rule the phonons' mean energy, and far softer ones the atoms' motion, so that Huang–Rhys factor can't be trusted. In our one test, HSE06 put the emission of C in GaN 0.6 eV too low.", "That near the valence-band top, and at so high a charge, (+4/+3) may not lie in the gap at all, given the error of the correction for the cell's size.", "The charge +2 is stable by only 0.10 eV, which is within this method's error, so it may not be stable at all. In the study in r²SCAN, the last hole at a charge of +4 and +3 is bound hardly more deeply, if at all, than one that traps itself in the perfect crystal, which gains 0.69 eV with its self-interaction avoided. So it may belong or pass to the host, and those charges may not be stable. In such a compound of Mo, HSE06's gap may be too wide as well as too narrow, and the levels' depths err with it.", "The remaining notes are on the crystal's structure and ground state.", "The crystal's relaxation moved far from the starting structure.", "The crystal lies 26 meV per atom above another structure of this formula, a measured one (COD 1540280) in space group C2/c."]}, "run_times": {"this_property": ["Our DFT code, r²SCAN single point, 2 runs (11 atoms): 8 s (72 k-points) and 14 s (240 k-points) on 4 vCPUs (AMD EPYC).", "Our DFT code, r²SCAN single point with band energies (11 atoms, 72 k-points, bands at 123 k-points): 7 s on 16 vCPUs (AMD EPYC).", "Our DFT code, r²SCAN single point with band energies, 2 runs (11 atoms): 8 s (135 k-points, bands at 4 k-points) and 9 s (72 k-points, bands at 19 k-points) on 4 vCPUs (AMD EPYC).", "Our DFT code, HSE06 single point with band energies (11 atoms, 36 k-points, bands at 5 k-points): 49 s on 16 vCPUs (AMD EPYC).", "Our DFT code, r²SCAN DFPT Γ-point phonons, permittivity and Born charges with their ground state (11 atoms, 72 k-points, further k-points of its own for the field's response): 19 s on 16 vCPUs (AMD EPYC).", "pydefect, finite-size charge corrections, 66 runs: 2 to 3 s each on 4 vCPUs, summing to 2.5 min.", "Its runs, timed or not, include those on the perfect crystal, and the semilocal search for the defect's structures."]}}